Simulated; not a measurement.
{"formula": "KTlO", "space_group": "C2/m", "property": "Seebeck coefficient against doping and temperature", "of": {"carriers": "electrons"}, "method": {"name": "Boltzmann equation at a constant relaxation time, on HSE06's bands with spin–orbit coupling, as our own script fitted them to its levels and r²SCAN's", "program": "The DFT code and BoltzTraP2 26.3.1", "known_error": "In our only tests with gaps over 1 eV in r²SCAN, on three oxides and TiCoSb, whose gaps reach 2.2 eV, it fell short of all 14 measured coefficients, typically by a third."}, "notes": ["BoltzTraP2 interpolated the bands from 400 k-points that symmetry leaves distinct, and misses further points near the edges by about 1 meV.", "Each mass is that of one parabolic band with as many electrons and the same conductivity or Seebeck coefficient.", "The values without an axis are for grains of all orientations side by side. In so low a symmetry the axes are the conductivity's principal ones, which are found anew at each doping and temperature.", "While one sign of carrier conducts, the coefficient depends on how the relaxation time changes with energy, and not on its length. The second set of values has scattering in proportion to the density of states, which in doped crystals missed measurements by more, nearly always falling short, and sometimes had the wrong sign.", "The highest power factor is sought among the dopings of 10¹⁷ to 10²¹ per cm³ that give the coefficient the carriers' own sign, and leave the Fermi level within 0.5 eV of the gap.", "Doping only moves the Fermi level in the static crystal's bands, which is crude at 10²¹ per cm³. Phonon drag and polarons are left out, and whether the crystal can be so doped or so heated isn't calculated.", "The remaining notes are on the crystal's structure and ground state.", "The gap in r²SCAN is typically 20 to 30% too narrow, by our tests."], "caution": "Some of these results are doubtful; see the notes after them.", "structure": {"cell": {"a": 12.985, "b": 3.622, "c": 6.254, "beta": 106.86}, "sites": [["K", "4i", 0.1299, 0, 0.3473], ["Tl", "4i", 0.3621, 0, 0.1519], ["O", "4i", 0.2503, 0, 0.7837]], "relaxed_in": "r²SCAN", "starting_structure": "a measured one from the Crystallography Open Database"}, "values": {"net_doping_per_cm3": [1e+18, 1e+19, 1e+20, 1e+21], "seebeck_coefficient_microvolt_per_K": {"300 K": [-440, -247, -88, -19], "600 K": [-531, -335, -153, -39], "900 K": [-585, -388, -199, -62]}, "seebeck_coefficient_with_scattering_by_density_of_states_microvolt_per_K": {"300 K": [-390, -201, -56, -7], "600 K": [-479, -283, -108, -12], "900 K": [-530, -334, -148, -19]}, "seebeck_coefficient_by_axis_microvolt_per_K": {"best conducting": {"300 K": [-441, -247, -89, -20], "600 K": [-533, -336, -156, -39], "900 K": [-588, -390, -202, -60]}, "second": {"300 K": [-438, -245, -85, -21], "600 K": [-524, -328, -159, -45], "900 K": [-592, -395, -207, -74]}, "third": {"300 K": [-442, -249, -91, -16], "600 K": [-536, -339, -144, -31], "900 K": [-573, -376, -186, -47]}}, "conductivity_over_relaxation_time_1e18_per_ohm_m_s": {"300 K": [0.067, 0.66, 6.3, 45], "600 K": [0.063, 0.63, 6.0, 45], "900 K": [0.059, 0.59, 5.7, 43]}, "conductivity_over_relaxation_time_by_axis_1e18_per_ohm_m_s": {"best conducting": {"300 K": [0.082, 0.82, 7.8, 60], "600 K": [0.078, 0.78, 7.5, 59], "900 K": [0.074, 0.74, 7.2, 57]}, "second": {"300 K": [0.062, 0.61, 5.7, 45], "600 K": [0.057, 0.56, 5.2, 44], "900 K": [0.052, 0.52, 5.1, 44]}, "third": {"300 K": [0.056, 0.55, 5.4, 31], "600 K": [0.054, 0.54, 5.2, 30], "900 K": [0.051, 0.51, 4.8, 29]}}, "undoped_seebeck_coefficient_microvolt_per_K": {"900 K": -611}, "undoped_seebeck_coefficient_with_scattering_by_density_of_states_microvolt_per_K": {"900 K": -999}, "undoped_seebeck_coefficient_by_axis_microvolt_per_K": {"best conducting": {"900 K": -776}, "second": {"900 K": -409}, "third": {"900 K": -620}}, "undoped_conductivity_over_relaxation_time_1e18_per_ohm_m_s": {"900 K": 0.00011}, "undoped_conductivity_over_relaxation_time_by_axis_1e18_per_ohm_m_s": {"best conducting": {"900 K": 0.00013}, "second": {"900 K": 0.00011}, "third": {"900 K": 9.8e-05}}, "undoped_carriers_of_each_sign_per_cm3": {"900 K": 1500000000000000.0}, "fermi_level_above_the_conduction_band_bottom_eV": {"300 K": [-0.07, 0.0, 0.11, 0.46], "600 K": [-0.19, -0.07, 0.09, 0.46], "900 K": [-0.34, -0.16, 0.05, 0.44]}, "conductivity_mass_in_electron_masses": {"300 K": [0.42, 0.43, 0.45, 0.62], "600 K": [0.45, 0.45, 0.47, 0.63], "900 K": [0.48, 0.48, 0.5, 0.65]}, "seebeck_mass_in_electron_masses": {"300 K": [0.66, 0.66, 0.67, 0.64], "600 K": [0.67, 0.67, 0.68, 0.66], "900 K": [0.68, 0.68, 0.68, 0.7]}, "highest_power_factor_over_relaxation_time_1e10_W_per_m_K2_s": {"300 K": 5.3, "600 K": 14, "900 K": 24}, "doping_at_that_power_factor_per_cm3": {"300 K": 4e+19, "600 K": 1e+20, "900 K": 2e+20}, "seebeck_coefficient_at_that_power_factor_microvolt_per_K": {"300 K": -135, "600 K": -138, "900 K": -146}, "gap_of_these_bands_eV": 1.84}, "ground_state": {"method": "r²SCAN", "program": "dft", "energy_above_hull_meV_per_atom": 0, "magnetic_order": "none"}, "notes_on_the_results": {"notes": ["The bands are r²SCAN's, corrected by a fit to HSE06's own levels at 57 k-points. Near the edges the fit misses a point that is left out of it by about 1 meV, on average.", "The bands have a gap of 1.84 eV, against a gap of 1.49 eV in r²SCAN with spin–orbit coupling.", "Within 0.3 eV of their bottom, the conduction bands have minima at a point near k = (0.76, 0, 0.33) (2 valleys). Here k is in the reciprocal axes of the conventional cell. Valleys with a barrier of under 15 meV between them count as one.", "The undoped values hang on the gap, and the coefficient above all on the assumption that electrons and holes have the same relaxation time. At 900 K they hold only for a perfect crystal, since a real one's defects can outnumber so few carriers. At 900 K the coefficient can be tens of μV/K off, since the sums count no state over 18 kT from the Fermi level. At 300 and 600 K the gap is too wide for the sums to give them."]}, "run_times": {"this_property": ["r²SCAN+SOC single point with band energies, 6 runs (6 atoms, 80 k-points): from 4 s (bands at 25 k-points) to 20 s (bands at 131 k-points) on 16 vCPUs (AMD EPYC), summing to 68 s.", "r²SCAN+SOC single point with band energies (6 atoms, 80 k-points, bands at 10 k-points): 15 s on 4 vCPUs (AMD EPYC).", "Gaussian-process model of a hybrid's correction to the bands, 3 runs: 1 s each on 4 vCPUs (Intel Xeon), summing to 3 s.", "HSE06+SOC single point with band energies, 2 runs (6 atoms, 72 k-points, light settings): 50 s (bands at 18 k-points) and 51 s (bands at 14 k-points) on 16 vCPUs (AMD EPYC).", "BoltzTraP2, band interpolation and Boltzmann transport (6 atoms, 3 bands, 400 irreducible k-points): 4 s on 4 vCPUs (Intel Xeon).", "BoltzTraP2, band interpolation and search for valleys (6 atoms, 3 bands, 400 irreducible k-points): 3 s on 4 vCPUs (Intel Xeon).", "Together these used 47 vCPU-minutes."]}}